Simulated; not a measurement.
{"formula": "Ti4Nb2In2C", "space_group": "I4/mmm", "property": "plasma frequency and Fermi velocity", "method": {"name": "r²SCAN", "program": "The DFT code and BoltzTraP2 26.3.1", "known_error": "In our tests on 28 metals, its plasma frequencies missed the measured ones by 13% in the median and were mostly too high, most of all in the magnets Fe and FeSn, at 1.7 and 2.6 times the measured."}, "notes": ["BoltzTraP2 interpolated the bands from 126 irreducible k-points. The sums over the Fermi surface are at 300 K, without spin–orbit coupling. The plasma frequency is Drude's, unscreened. All electrons are taken to have one mean free path λ, which isn't calculated. Correlations that make electrons heavier are left out."], "values": {"plasma_frequency_eV": 2.78, "rms_fermi_velocity_1e5_m_per_s": 2.82, "resistivity_times_mean_free_path_1e-16_ohm_m2": 18.9, "lowest_plasma_frequency_eV": 2.33, "highest_plasma_frequency_eV": 2.98, "resistivity_times_mean_free_path_along_best_axis_1e-16_ohm_m2": 16.7, "resistivity_times_mean_free_path_along_worst_axis_1e-16_ohm_m2": 25.7}, "structure": {"cell": {"a": 6.219, "c": 7.737}, "sites": [["Ti", "8h", 0.2456, 0.2456, 0], ["Nb", "4e", 0, 0, 0.2783], ["In", "4d", 0, 0.5, 0.25], ["C", "2a", 0, 0, 0]], "relaxed_in": "r²SCAN", "starting_structure": "a calculated one from the Alexandria database"}, "ground_state": {"method": "r²SCAN", "program": "dft", "energy_above_hull_meV_per_atom": 75, "magnetic_order": "none"}, "notes_on_the_results": {"notes": ["The plasma frequency is 2.98 eV in the ab plane and 2.33 along c, with a root mean square of 2.78. On their own k-mesh, these sums have 0.62 states per eV and atom at the Fermi level.", "The resistivity times λ is 16.7 × 10⁻¹⁶ Ω m² in the ab plane and 25.7 along c, with a harmonic mean of 18.9."]}, "run_times": {"this_property": ["r²SCAN single point with band energies, 2 runs (9 atoms, 7×7×7 k-mesh): 21 s (bands at 126 k-points) and 32 s (bands at 59 k-points) on 4 vCPUs (Intel Xeon).", "r²SCAN single point with band energies (9 atoms, 7×7×7 k-mesh, bands at 320 k-points): 26 s on 16 vCPUs (Intel Xeon).", "BoltzTraP2, band interpolation and Boltzmann transport, 2 runs (9 atoms, 6 bands): 3 s (59 irreducible k-points) and 3 s (126 irreducible k-points) on 4 vCPUs (Intel Xeon).", "Together these used 11 vCPU-minutes."]}}